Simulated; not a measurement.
{"material": "amorphous SiO₂/largely crystalline HfO₂ with an oxide layer of Zr, at 3.6×10¹⁴ cations/cm²", "family": "thinner and thicker dipole layers between amorphous silica and largely crystalline hafnia", "design": {"dopant": "Zr", "codopant": null, "share": 50, "cations": 4}, "added_cations_1e14_per_cm2": {"Zr": 3.63}, "method": "Learned potentials made this structure. NEP89 quenched the two films, and PET-MAD relaxed them, and then, with every mass set to 25 u, melted the middle of the stack at 5000 K, held it at 3200 K for 4.5 ps, cooled it to 1400 K in 9 ps and then to 100 K, and relaxed it. r²SCAN at 500 eV (PAW, Γ point, dipole correction) then relaxed it for up to 12 steps, towards 0.12 eV/Å. Atoms tagged 0 stayed where the potentials put them, and those tagged 2 moved as one body. The undoped stacks' and crystalline oxides' values were calculated beforehand in the DFT code, with the same PAW files. A threshold shift is the vacuum step of a blank, which is the same stack with a layer of HfO₂, less this stack's. The blank's layer has as many cations as this one. What HSE06 adds to the blank is taken from a blank with eight. No cell was tested for whether bonds still join the silica to the hafnia.", "check_against_measurements": "At this dose the method failed its check. With La, Al and Y, mean shifts from the blank were 0.165 V off, where predicting no shift gives 0.166, though the three came out in the measured order. From the stack with no layer, which wasn't the check's zero, they were 0.05 V off. The measured values were interpolated or scaled from other doses, and the other elements and quantities are unchecked at this one. No measured shift was compared for Zr.", "limits": "There is no silicon channel, gate metal or fixed charge, and the layer was put at the interface by hand. The potentials have no explicit long-range electrostatics. PET-MAD's energies favour large dipoles more than r²SCAN's do, so it probably exaggerates differences between layers. The slab's free faces can set its gap. The melt's height is fixed by an assumed volume for each oxide, which the added thickness mostly repeats.", "note": "This is one small glass. Its step scatters from glass to glass by 0.6 to 1.2 V, depending on the layer, so only the mean of many is a prediction. A state's shares are as the DFT code divides it among the atoms, and another division would give other shares.", "zero_of_the_shifts": "The blank only adds HfO₂ to HfO₂, which should shift nothing, yet its vacuum step lies 0.21 ± 0.05 V from that of the stack with no layer, for an unknown cause. So the zero of these shifts is unsure by about that much, and those from the blank were mostly more negative than the measured ones. This layer's mean shift is negative from the blank and positive from the stack with no layer, so the calculation doesn't show which way it moves a threshold.", "threshold_shift_of_all_cells_V": {"mean": -0.005, "standard_error": 0.066, "cells": 126, "mean_from_the_stack_with_no_layer": 0.207}, "r2SCAN": {"vacuum_step_hafnia_less_silica_eV": -0.845, "slab_gap_eV": 3.644, "highest_filled_state_shares": {"O": 0.96, "Si": 0.0, "Hf": 0.04, "Zr": 0.0}, "lowest_empty_state_shares": {"O": 0.36, "Si": 0.01, "Hf": 0.3, "Zr": 0.33}, "threshold_shift_V": -0.665, "largest_force_left_eV_per_angstrom": 0.055, "dopants": {"Zr": {"effective_coordination_number": 5.02, "oxygen_bond_angstrom": 2.066, "share_of_its_oxygens_on_Si": 0.59, "share_of_its_oxygens_on_Hf": 0.68}}, "Si_O_Si_bridges": 40, "oxygens_on_one_Si": 16, "O_O_bonds": 0}, "structure_from_the_learned_potentials": {"cell_angstrom": [10.5, 10.5, 28.0], "elements": "O O O O O O Si O Si Si Si O O O O O Si Si Si O O O O O O Si Si Si O O O Si O O O O Si O O O O Si O O O O Si Si O O Si Si O O Si O O O O O Si Si Si Si O O O Si O O O Si O O Hf O O Hf O Hf O O O Hf O Hf O O O O Hf O Hf Hf Hf Hf O O O O O O Hf O O O Hf O Hf O O O O Hf O O Hf Hf O O O Hf O O Hf O Hf O O O Hf Hf O O O Hf Hf O O O O Hf O O O Zr Zr O O O O O O O Zr Zr", "tags": "101110011011010001010010011000100001011110010000100011110011111001010101211122122221221112212111211211222111121122221212211221122111221221112221111111111111", "positions_angstrom": [[8.029, 2.717, 9.847], [5.072, 6.774, 6.552], [5.226, 6.733, 10.182], [5.152, 4.486, 13.127], [2.215, 0.318, 12.43], [7.881, 7.636, 6.214], [1.552, 8.604, 6.557], [7.604, 7.966, 10.78], [4.207, 5.488, 9.869], [4.148, 9.952, 6.39], [10.193, 2.223, 13.598], [2.688, 8.286, 10.904], [2.979, 3.093, 6.459], [3.491, 2.694, 12.034], [3.766, 5.393, 8.282], [9.77, 1.144, 8.646], [4.413, 2.364, 6.69], [0.358, 7.888, 13.434], [8.202, 1.289, 9.05], [4.94, 4.129, 10.388], [1.189, 4.68, 8.041], [5.832, 3.13, 6.382], [0.004, 1.523, 12.163], [2.469, 7.542, 7.422], [9.342, 5.638, 5.493], [1.914, 6.898, 11.059], [3.194, 1.497, 13.067], [9.357, 4.074, 5.94], [6.7, 7.83, 8.406], [0.802, 9.751, 7.42], [0.93, 6.8, 9.809], [0.252, 5.694, 8.902], [4.373, 0.968, 5.842], [9.897, 6.681, 7.901], [2.63, 5.498, 5.958], [7.437, 5.495, 9.613], [3.447, 0.871, 8.844], [8.519, 2.228, 13.875], [0.601, 10.189, 10.234], [5.953, 9.748, 11.72], [8.125, 4.39, 11.849], [7.42, 2.819, 6.662], [1.883, 1.278, 8.66], [2.591, 5.279, 14.525], [0.444, 3.66, 5.852], [4.423, 2.023, 8.279], [1.805, 4.212, 6.584], [0.62, 0.262, 8.66], [0.184, 9.304, 12.657], [3.784, 10.035, 7.982], [9.432, 7.019, 6.361], [6.34, 7.835, 6.828], [6.183, 2.435, 12.069], [9.867, 4.704, 9.837], [6.791, 6.965, 9.76], [1.056, 6.812, 12.42], [8.34, 2.939, 5.254], [7.462, 1.465, 7.596], [5.823, 2.662, 14.764], [3.815, 0.417, 10.344], [4.902, 3.455, 11.849], [8.362, 4.281, 10.238], [8.704, 6.652, 15.148], [3.541, 6.37, 7.007], [8.438, 3.956, 7.338], [7.658, 10.456, 9.764], [2.795, 9.296, 5.684], [7.457, 9.554, 11.099], [5.598, 9.187, 6.264], [8.164, 10.334, 12.329], [0.24, 7.899, 5.818], [0.672, 0.069, 11.804], [7.764, 3.046, 20.728], [1.604, 10.351, 17.42], [1.26, 6.328, 19.016], [2.708, 2.196, 14.414], [7.763, 10.047, 20.728], [3.925, 1.292, 21.225], [0.938, 8.186, 18.948], [1.26, 6.541, 22.32], [7.807, 1.294, 22.685], [10.292, 6.543, 20.926], [10.291, 3.043, 20.928], [3.451, 3.066, 18.454], [2.554, 4.792, 22.696], [1.26, 3.041, 22.32], [8.881, 8.52, 19.014], [5.829, 10.088, 17.569], [4.494, 0.543, 13.305], [7.807, 4.793, 22.683], [6.514, 3.04, 22.315], [4.028, 1.237, 19.05], [9.177, 4.792, 21.212], [10.282, 2.944, 18.544], [4.194, 4.026, 15.22], [5.795, 1.438, 16.524], [0.114, 1.292, 22.741], [1.938, 6.017, 17.206], [9.201, 10.03, 16.951], [5.368, 1.291, 22.746], [4.952, 3.229, 17.101], [9.385, 7.378, 13.852], [1.26, 10.04, 22.321], [0.113, 4.793, 22.742], [2.514, 6.545, 20.739], [6.248, 7.162, 18.152], [4.431, 6.669, 17.864], [3.733, 4.991, 19.038], [3.668, 9.911, 17.969], [10.29, 10.041, 20.929], [7.016, 0.353, 15.119], [2.555, 3.488, 16.485], [5.038, 10.041, 20.933], [6.514, 6.54, 22.314], [2.555, 1.295, 22.697], [5.367, 8.29, 22.746], [3.198, 7.279, 14.931], [9.177, 1.292, 21.213], [9.597, 1.19, 19.111], [2.512, 3.046, 20.737], [7.765, 6.545, 20.728], [1.762, 1.523, 16.201], [9.892, 5.87, 15.935], [2.555, 8.294, 22.694], [3.926, 8.291, 21.223], [3.812, 8.205, 19.086], [7.396, 8.66, 17.675], [5.367, 4.791, 22.746], [7.806, 8.293, 22.682], [10.298, 4.874, 19.032], [10.404, 9.826, 18.59], [6.568, 0.773, 13.178], [0.113, 8.29, 22.742], [5.038, 3.041, 20.933], [7.682, 5.485, 14.625], [6.514, 10.04, 22.315], [9.178, 8.291, 21.212], [7.627, 2.072, 17.089], [3.727, 0.863, 16.424], [3.788, 8.272, 16.59], [5.039, 6.54, 20.931], [3.925, 4.791, 21.224], [2.512, 10.048, 20.738], [10.366, 2.841, 16.546], [1.591, 2.286, 18.337], [3.935, 9.468, 11.81], [0.958, 4.742, 15.6], [0.198, 1.119, 14.765], [7.934, 7.738, 16.036], [1.342, 7.97, 14.714], [0.236, 3.683, 13.946], [2.955, 5.66, 10.883], [3.971, 8.167, 13.417], [4.613, 5.822, 15.961], [7.211, 3.975, 13.521], [8.794, 1.125, 15.877]]}, "structure_after_r2SCAN": {"cell_angstrom": [10.5, 10.5, 28.0], "elements": "O O O O O O Si O Si Si Si O O O O O Si Si Si O O O O O O Si Si Si O O O Si O O O O Si O O O O Si O O O O Si Si O O Si Si O O Si O O O O O Si Si Si Si O O O Si O O O Si O O Hf O O Hf O Hf O O O Hf O Hf O O O O Hf O Hf Hf Hf Hf O O O O O O Hf O O O Hf O Hf O O O O Hf O O Hf Hf O O O Hf O O Hf O Hf O O O Hf Hf O O O Hf Hf O O O O Hf O O O Zr Zr O O O O O O O Zr Zr", "tags": "101110011011010001010010011000100001011110010000100011110011111001010101211122122221221112212111211211222111121122221212211221122111221221112221111111111111", "positions_angstrom": [[8.032, 2.718, 9.832], [5.072, 6.774, 6.552], [5.246, 6.716, 10.186], [5.1, 4.449, 13.052], [2.176, 0.282, 12.375], [7.881, 7.636, 6.214], [1.552, 8.604, 6.557], [7.628, 7.944, 10.766], [4.218, 5.483, 9.859], [4.148, 9.952, 6.39], [10.121, 2.174, 13.512], [2.702, 8.27, 10.82], [2.979, 3.093, 6.459], [3.455, 2.661, 11.945], [3.766, 5.393, 8.282], [9.77, 1.144, 8.646], [4.413, 2.364, 6.69], [0.315, 7.852, 13.383], [8.202, 1.289, 9.05], [4.942, 4.108, 10.329], [1.189, 4.68, 8.041], [5.832, 3.13, 6.382], [-0.054, 1.478, 12.078], [2.469, 7.542, 7.422], [9.342, 5.638, 5.493], [1.932, 6.889, 11.028], [3.156, 1.468, 12.984], [9.357, 4.074, 5.94], [6.7, 7.83, 8.406], [0.802, 9.751, 7.42], [0.932, 6.796, 9.796], [0.252, 5.694, 8.902], [4.373, 0.968, 5.842], [9.897, 6.681, 7.901], [2.63, 5.498, 5.958], [7.44, 5.484, 9.57], [3.447, 0.871, 8.844], [8.446, 2.18, 13.796], [0.595, 10.139, 10.197], [5.942, 9.7, 11.682], [8.093, 4.391, 11.82], [7.42, 2.819, 6.662], [1.883, 1.278, 8.66], [2.508, 5.223, 14.43], [0.444, 3.66, 5.852], [4.423, 2.023, 8.279], [1.805, 4.212, 6.584], [0.62, 0.262, 8.66], [0.148, 9.265, 12.608], [3.784, 10.035, 7.982], [9.432, 7.019, 6.361], [6.34, 7.835, 6.828], [6.147, 2.402, 12.008], [9.87, 4.701, 9.835], [6.804, 6.952, 9.75], [1.078, 6.805, 12.389], [8.34, 2.939, 5.254], [7.462, 1.465, 7.596], [5.773, 2.62, 14.699], [3.82, 0.419, 10.336], [4.869, 3.415, 11.777], [8.36, 4.28, 10.218], [8.636, 6.622, 15.046], [3.541, 6.37, 7.007], [8.438, 3.956, 7.338], [7.666, 10.457, 9.772], [2.795, 9.296, 5.684], [7.456, 9.529, 11.092], [5.598, 9.187, 6.264], [8.14, 10.301, 12.336], [0.24, 7.899, 5.818], [0.639, 0.028, 11.76], [7.655, 2.978, 20.583], [1.513, 10.316, 17.316], [1.135, 6.262, 18.884], [2.647, 2.171, 14.318], [7.655, 9.979, 20.584], [3.816, 1.224, 21.081], [0.866, 8.121, 18.798], [1.151, 6.473, 22.176], [7.699, 1.226, 22.541], [10.183, 6.475, 20.782], [10.182, 2.975, 20.784], [3.292, 3.014, 18.356], [2.446, 4.724, 22.552], [1.152, 2.973, 22.176], [8.797, 8.449, 18.872], [5.731, 10.037, 17.479], [4.458, 0.527, 13.238], [7.698, 4.725, 22.539], [6.406, 2.972, 22.17], [3.899, 1.183, 18.914], [9.069, 4.724, 21.068], [10.087, 2.889, 18.401], [4.104, 3.966, 15.14], [5.717, 1.403, 16.484], [0.005, 1.223, 22.596], [1.826, 5.952, 17.078], [9.128, 9.979, 16.827], [5.259, 1.222, 22.602], [4.829, 3.176, 17.009], [9.334, 7.316, 13.739], [1.152, 9.972, 22.176], [0.004, 4.725, 22.598], [2.405, 6.477, 20.595], [6.188, 7.114, 18.009], [4.368, 6.617, 17.769], [3.621, 4.939, 18.906], [3.568, 9.851, 17.854], [10.181, 9.973, 20.785], [6.93, 0.318, 15.078], [2.448, 3.434, 16.385], [4.93, 9.973, 20.789], [6.405, 6.472, 22.17], [2.446, 1.227, 22.553], [5.258, 8.222, 22.601], [3.122, 7.214, 14.849], [9.069, 1.224, 21.069], [9.494, 1.107, 18.978], [2.404, 2.978, 20.593], [7.656, 6.477, 20.583], [1.676, 1.467, 16.099], [9.806, 5.834, 15.845], [2.446, 8.226, 22.55], [3.818, 8.223, 21.079], [3.726, 8.146, 18.962], [7.312, 8.629, 17.543], [5.258, 4.723, 22.601], [7.698, 8.225, 22.538], [10.174, 4.808, 18.898], [10.316, 9.759, 18.472], [6.526, 0.754, 13.146], [0.004, 8.222, 22.598], [4.93, 2.973, 20.789], [7.593, 5.462, 14.56], [6.406, 9.972, 22.171], [9.069, 8.223, 21.068], [7.56, 2.016, 17.055], [3.64, 0.812, 16.313], [3.706, 8.21, 16.493], [4.93, 6.472, 20.787], [3.816, 4.723, 21.08], [2.404, 9.979, 20.594], [10.233, 2.78, 16.41], [1.421, 2.262, 18.214], [3.93, 9.433, 11.764], [0.877, 4.699, 15.508], [0.125, 1.058, 14.659], [7.86, 7.735, 15.894], [1.262, 7.927, 14.688], [0.165, 3.632, 13.847], [2.968, 5.648, 10.872], [3.898, 8.143, 13.357], [4.519, 5.766, 15.869], [7.152, 3.947, 13.47], [8.716, 1.092, 15.801]]}, "run_times": ["melt and quench of 2 cells with the learned potential PET-MAD, 64 runs (156 atoms): 1,876 to 5,556 s each on 4 vCPUs (AMD EPYC, Intel Xeon).", "r²SCAN relaxation, 128 runs (156 atoms): 100 to 693 s each on 16 vCPUs (AMD EPYC, Intel Xeon).", "HSE06 single point, 4 runs (156 atoms): 367 to 879 s each on 16 vCPUs (AMD EPYC, Intel Xeon)."]}